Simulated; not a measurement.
{"series": "Exchange of hydroxide, oxide or water for L, with a charge of 0, to give Nb(V) with 3 × L, at a net charge of −1", "what_changes": "the ligand L", "about": "These values are gathered from the members' own records, and the series may have further members that aren't given here. A pair of members is compared in the methods that have both. The methods disagree on it if two put it in opposite orders, each by more than any stated margin, and it's otherwise too close to tell if one is within that margin. Signs are counted likewise. A percentage is null where the mean size is within the margin. Agreement between methods doesn't show that they're right.", "quantities": [{"quantity": "log₁₀ K of exchange, with 12 outer waters", "methods_and_checks": ["Single points in def2-TZVPD and SMD water, with any CCSD(T) in a local approximation (DLPNO) and near its basis limit, on B3LYP-D4's structures and vibrations of the lowest forms that a learned potential proposed, at 25 °C. Any CCSD(T) has ωB97M-V's outer waters. All methods share their arrangements, which scatter by about 6 kJ/mol a solute, so small differences between members may be chance. We found too few measured constants of this sort to check it. As a rough guide, this is the check of our binding constants. Against 553 binding constants that were measured, or follow from measured constants, ωB97M-V's values with 12 outer waters were 2.5 powers of ten off on average (50% of their mean size), with a mean error of +1.8.", "The local approximation can err more for a metal's oxo ions than for other species. On seven such reactions it was within 0.04 eV of canonical CCSD(T) for four, and off by 1.0, 2.2 and 2.3 powers of ten for the rest, the last being for HMnO₄'s pKa with no outer waters, which it puts at −2.0 against the canonical −4.3 (about 50% off)."], "members": [{"member": "fluoride, as HF", "note": "[NbOF₂(OH)₂(H₂O)]⁻ + HF ⇌ [NbOF₃(OH)(H₂O)]⁻ + H₂O.", "ωB97M-V": 4.3, "PBE0-D3(BJ)": 3.9, "r²SCAN-D4": 2.7, "CCSD(T)": 4.2}, {"member": "peroxide, as H₂O₂", "note": "[NbO(O₂)₂(H₂O)₂]⁻ + H₂O₂ ⇌ [Nb(O₂)₃(H₂O)₂]⁻ + H₂O.", "ωB97M-V": 3.1, "PBE0-D3(BJ)": 2.3, "r²SCAN-D4": 3.6, "CCSD(T)": 3.8}], "agreement": {"margin": 0.5, "all methods": {"on_each_member's_sign": {"agree": 2, "disagree": 0}, "on_each_pair's_order": {"agree": 0, "disagree": 1}}, "PBE0-D3(BJ) against ωB97M-V": {"on_each_member's_sign": {"agree": 2, "disagree": 0}, "on_each_pair's_order": {"agree": 1, "disagree": 0}, "mean_difference": -0.6, "mean_absolute_difference_as_percent_of_the_mean_size": 16.2, "mean_absolute_difference_in_changes_between_members_as_percent_of_their_mean_size": 33.3}, "r²SCAN-D4 against ωB97M-V": {"on_each_member's_sign": {"agree": 2, "disagree": 0}, "on_each_pair's_order": {"agree": 0, "disagree": 1}, "mean_difference": -0.55, "mean_absolute_difference_as_percent_of_the_mean_size": 28.4, "mean_absolute_difference_in_changes_between_members_as_percent_of_their_mean_size": 175.0}, "CCSD(T) against ωB97M-V": {"on_each_member's_sign": {"agree": 2, "disagree": 0}, "on_each_pair's_order": {"agree": 0, "disagree": 0, "too_close_to_tell": 1}, "mean_difference": 0.3, "mean_absolute_difference_as_percent_of_the_mean_size": 10.8, "mean_absolute_difference_in_changes_between_members_as_percent_of_their_mean_size": 66.7}}}, {"quantity": "log₁₀ K of exchange, with no outer waters", "methods_and_checks": ["Single points in def2-TZVPD and SMD water, with any CCSD(T) in a local approximation (DLPNO) and near its basis limit, on B3LYP-D4's structures and vibrations of the lowest forms that a learned potential proposed, at 25 °C. Each species' form was chosen by ωB97M-V, allowing for outer waters, and so needn't be its lowest without them, or in another method. We found too few measured constants of this sort to check it. As a rough guide, this is the check of our binding constants. Against 553 binding constants that were measured, or follow from measured constants, ωB97M-V's values with no outer waters were 9.3 powers of ten off on average (185% of their mean size), with a mean error of +9.3.", "The local approximation can err more for a metal's oxo ions than for other species. On seven such reactions it was within 0.04 eV of canonical CCSD(T) for four, and off by 1.0, 2.2 and 2.3 powers of ten for the rest, the last being for HMnO₄'s pKa with no outer waters, which it puts at −2.0 against the canonical −4.3 (about 50% off)."], "members": [{"member": "fluoride, as HF", "note": "[NbOF₂(OH)₂(H₂O)]⁻ + HF ⇌ [NbOF₃(OH)(H₂O)]⁻ + H₂O.", "ωB97M-V": 10.5, "PBE0-D3(BJ)": 10.5, "r²SCAN-D4": 11.2, "LC-ωPBE-D3(BJ)": 10.9, "CCSD(T)": 10.3}, {"member": "peroxide, as H₂O₂", "note": "[NbO(O₂)₂(H₂O)₂]⁻ + H₂O₂ ⇌ [Nb(O₂)₃(H₂O)₂]⁻ + H₂O.", "ωB97M-V": 3.0, "PBE0-D3(BJ)": 2.7, "r²SCAN-D4": 4.7, "LC-ωPBE-D3(BJ)": 2.4, "CCSD(T)": 3.7}], "agreement": {"margin": 0.5, "all methods": {"on_each_member's_sign": {"agree": 2, "disagree": 0}, "on_each_pair's_order": {"agree": 1, "disagree": 0}}, "PBE0-D3(BJ) against ωB97M-V": {"on_each_member's_sign": {"agree": 2, "disagree": 0}, "on_each_pair's_order": {"agree": 1, "disagree": 0}, "mean_difference": -0.15, "mean_absolute_difference_as_percent_of_the_mean_size": 2.2, "mean_absolute_difference_in_changes_between_members_as_percent_of_their_mean_size": 4.0}, "r²SCAN-D4 against ωB97M-V": {"on_each_member's_sign": {"agree": 2, "disagree": 0}, "on_each_pair's_order": {"agree": 1, "disagree": 0}, "mean_difference": 1.2, "mean_absolute_difference_as_percent_of_the_mean_size": 17.8, "mean_absolute_difference_in_changes_between_members_as_percent_of_their_mean_size": 13.3}, "LC-ωPBE-D3(BJ) against ωB97M-V": {"on_each_member's_sign": {"agree": 2, "disagree": 0}, "on_each_pair's_order": {"agree": 1, "disagree": 0}, "mean_difference": -0.1, "mean_absolute_difference_as_percent_of_the_mean_size": 7.4, "mean_absolute_difference_in_changes_between_members_as_percent_of_their_mean_size": 13.3}, "CCSD(T) against ωB97M-V": {"on_each_member's_sign": {"agree": 2, "disagree": 0}, "on_each_pair's_order": {"agree": 1, "disagree": 0}, "mean_difference": 0.25, "mean_absolute_difference_as_percent_of_the_mean_size": 6.7, "mean_absolute_difference_in_changes_between_members_as_percent_of_their_mean_size": 12.0}}}, {"quantity": "the product's shortest bond from the centre to that ligand, in Å", "methods_and_checks": ["B3LYP-D4 in C-PCM water, with no outer waters. Each species' form was chosen by ωB97M-V, allowing for outer waters, and so needn't be its lowest without them, or in another method."], "members": [{"member": "fluoride, as HF", "note": "In [NbOF₃(OH)(H₂O)]⁻.", "B3LYP-D4": 1.965}, {"member": "peroxide, as H₂O₂", "note": "In [Nb(O₂)₃(H₂O)₂]⁻.", "B3LYP-D4": 1.983}]}]}